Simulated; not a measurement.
{"formula": "Y5Sc5Si6", "space_group": "Amm2", "property": "relaxed structure and formation energy", "method": {"name": "r²SCAN", "program": "dft", "known_error": "On alloys and other crystals with few anions or none in our tests, it missed measured formation enthalpies by 0.05 eV per atom and volumes by 1.5% on average. Its competing phases and elements may have used any of our builds. Put on one zero, their energies agreed within 0.13 meV per atom in nine of ten, but about one magnetic run in fifty ended in another state."}, "notes": ["A learned potential took the relaxation's first steps, and DFT finished it. No distortion of lower symmetry was looked for, except any that an order of spins or orbitals brings, so the crystal may be unstable against one.", "The hull is built from a list of measured and predicted phases of these elements, in the same method. Most of those were relaxed by a learned potential and then loosely by DFT, which in a few left the potential's cell as it was.", "In our tests the cohesive energies of 22 transition metals missed by 0.4 eV per atom on average, and a compound carries its elements' errors in proportion.", "The states at the Fermi level are averaged over about 0.1 eV.", "A label such as Y1 counts that element's sites, in the structure's order.", "The formation energy is relative to hcp Y (ferromagnetic in r²SCAN, unlike the real metal; the moments lower that metal by about 40 meV per Y atom), hcp Sc (ferromagnetic in r²SCAN, unlike the real metal; the moments lower that metal by about 40 meV per Sc atom) and diamond Si.", "Our list of phases has no other structure of this formula, so none was compared.", "The relaxed crystal is itself among the listed phases, one from the Materials Project."], "caution": "Some of these results are doubtful; see the notes after them.", "values": {"formation_energy_eV_per_atom": -0.789, "energy_above_hull_meV_per_atom": 9, "cohesive_energy_eV_per_atom": 5.09, "band_gap_eV": 0.0, "states_at_fermi_level_per_eV_per_atom": 0.58, "unenhanced_sommerfeld_coefficient_mJ_per_K2_per_mol_of_atoms": 1.38, "density_g_per_cm3": 3.95, "volume_Å3_per_atom": 22.04, "magnetic_order": "ferromagnetic", "kind_of_order_is_decided_in_this_method": false, "net_moment_μB_per_formula_unit": 0.57, "dimensions_of_bonding": 3, "is_polar": true, "nearest_neighbours_Å": {"Sc–Si": 2.79, "Y–Si": 2.85}, "neighbours": {"Y1": "5 Si (2 at 2.86, 1 at 2.90 and 2 at 3.27 Å), 4 Sc at 3.49 Å and 6 Y (2 at 3.52 and 4 at 3.63 Å)", "Y2": "5 Si at 2.85 to 3.25 Å, 4 Y (1 at 3.45, 1 at 3.52 and 2 at 3.63 Å) and 6 Sc (2 at 3.50, 2 at 3.52 and 2 at 3.62 Å)", "Y3": "5 Si at 2.86 to 3.27 Å, 5 Y (1 at 3.48 and 4 at 3.63 Å) and 5 Sc (2 at 3.50 and 3 at 3.52 Å)", "Sc1": "5 Si (2 at 2.79, 1 at 2.86 and 2 at 3.26 Å), 4 Sc at 3.47 Å and 6 Y (2 at 3.52 and 4 at 3.62 Å)", "Sc2": "6 Si at 2.90 to 2.99 Å, 3 Sc (1 at 3.00, 1 at 3.02 and 1 at 3.47 Å) and 5 Y (1 at 3.49, 2 at 3.50 and 2 at 3.52 Å)", "Si1": "3 Y (2 at 2.85 and 1 at 2.90 Å) and 6 Sc (4 at 2.92 and 2 at 3.26 Å)", "Si2": "5 Sc (1 at 2.86 and 4 at 2.91 Å) and 4 Y (2 at 2.90 and 2 at 3.27 Å)", "Si3": "5 Y at 2.86 to 3.27 Å and 4 Sc (2 at 2.92 and 2 at 2.96 Å)", "Si4": "5 Sc (1 at 2.79, 2 at 2.90 and 2 at 2.99 Å) and 4 Y (1 at 2.86, 1 at 2.97 and 2 at 3.25 Å)"}, "shortest_distances_of_other_pairs_Å": {"Si–Si": 3.42}, "lowest_mixture_of_other_formulas": [{"formula": "Y2ScSi2", "space_group": "P4/mbm", "share_of_atoms": 0.521, "formation_energy_eV_per_atom": -0.831, "structure_is_by_analogy": true}, {"formula": "YScSi", "space_group": "I4/mmm", "share_of_atoms": 0.312, "formation_energy_eV_per_atom": -0.737, "structure_is_by_analogy": true}, {"formula": "Sc5Si3", "space_group": "P6_3/mcm", "share_of_atoms": 0.167, "formation_energy_eV_per_atom": -0.81, "structure_is_from": "the Materials Project"}], "energy_above_that_mixture_meV_per_atom": 9}, "structure": {"cell": {"a": 6.026, "b": 14.192, "c": 8.246}, "sites": [["Y", "2a", 0, 0, 0], ["Y", "4d", 0, 0.1216, 0.3723], ["Y", "4e", 0.5, 0.1226, 0.1266], ["Sc", "2b", 0.5, 0, 0.4979], ["Sc", "8f", 0.2507, 0.1662, 0.7475], ["Si", "2a", 0, 0, 0.648], ["Si", "2b", 0.5, 0, 0.8447], ["Si", "4d", 0, 0.1996, 0.0503], ["Si", "4e", 0.5, 0.1947, 0.4506]], "relaxed_in": "r²SCAN", "before_relaxation": {"source": "a calculated one from the Materials Project", "space_group": "Amm2", "cell": {"a": 6.026, "b": 14.228, "c": 8.272}, "sites": [["Y", "2a", 0, 0, 0], ["Y", "4d", 0, 0.122, 0.3733], ["Y", "4e", 0.5, 0.123, 0.1267], ["Sc", "2b", 0.5, 0, 0.5002], ["Sc", "8f", 0.2507, 0.166, 0.7479], ["Si", "2a", 0, 0, 0.6479], ["Si", "2b", 0.5, 0, 0.8452], ["Si", "4d", 0, 0.1995, 0.0513], ["Si", "4e", 0.5, 0.1944, 0.4509]]}}, "notes_on_the_results": {"notes": ["The magnetic order is undecided, since the lowest states are too close to rank with confidence. DFT often gives a metal weak moments that the real one lacks, so this one's may not be real."]}, "run_times": {"relaxation_and_ground_state": ["The learned potential PET-MAD, first guess at the structure, which DFT may not use (16 atoms): 15 s on 4 vCPUs (AMD EPYC).", "r²SCAN single point, 3 runs (16 atoms): from 21 s (120 k-points, light settings) to 57 s (36 k-points, spin-polarised) on 4 vCPUs (AMD EPYC), summing to 99 s.", "r²SCAN single point, 11 runs: from 15 s (16 atoms, 252 k-points) to 70 s (16 atoms, 252 k-points, spin-polarised) on 16 vCPUs (AMD EPYC), summing to 6.3 min.", "r²SCAN relaxation (16 atoms, 120 k-points, 4 steps): 15 s on 16 vCPUs (AMD EPYC).", "r²SCAN single point with band energies (16 atoms, 252 k-points, bands at 118 k-points, spin-polarised): 79 s on 16 vCPUs (AMD EPYC).", "Together these used 2.2 vCPU-hours."]}}